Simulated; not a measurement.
{"formula": "La2NiPdGe4", "space_group": "Amm2", "property": "orbital make-up of the electronic states", "method": {"name": "r²SCAN, with Löwdin's projections of the states", "program": "our DFT code", "known_error": "In our tests on 61 crystals, our DFT code and VASP agreed within 0.05 eV on a centre and 1 point on a share nine times in ten, but another choice of orbitals often changes a share by 10 to 60% of itself, and typically moves a centre by 0.1 eV, or by 0.3 for an early metal's d and 0.7 for a metal's p."}, "notes": ["Our DFT code projects the states on free atoms' orbitals, made orthogonal by Löwdin's method, and our own script averages over energy, so counts and shares are approximate.", "A shell's centre is the mean energy of the middle 80% of its filled states, over all its element's atoms, and its marks are the means around their 10% and 90% points. Its count includes its share of the bonds, so a formally empty shell has one too.", "Energies are from the Fermi level, and states are counted down to −12 eV, or −17 for La 5d, Ge 4s and Ge 4p. A shell may have gaps between its marks, so its centre is a mean and needn't be a level. Weight in a distant band can pull a mark far out, and the centre too.", "Densities of states are of both spins, and are converged to about 5%, except beside narrow peaks and in dips. Those at the Fermi level are averaged over about 0.1 eV, so beside a steep edge they take in its tail.", "The rest of the states lies in shells that aren't named, such as most elements' outer s, or in no orbital, as between the atoms. Most metals' empty p shells aren't projected on, so their neighbours' counts and shares take in part of that weight.", "The d shell of La is wide enough to take in part of the neighbours' states, so its weight in the filled states and at the Fermi level can be too high.", "The f shell of La is empty in the free atom, so its count is mixed in from other states, and its weight in the filled states and at the Fermi level depends much on the projection."], "structure": {"cell": {"a": 4.316, "b": 4.369, "c": 17.174}, "sites": [["La", "2a", 0, 0, 0], ["La", "2b", 0.5, 0, 0.2159], ["Ni", "2a", 0, 0, 0.7893], ["Pd", "2b", 0.5, 0, 0.4276], ["Ge", "2a", 0, 0, 0.3525], ["Ge", "2a", 0, 0, 0.6521], ["Ge", "2b", 0.5, 0, 0.5715], ["Ge", "2b", 0.5, 0, 0.8523]], "relaxed_in": "r²SCAN", "starting_structure": "a calculated one from the Open Quantum Materials Database"}, "values": {"filled_shells": {"La 5d": {"electrons_per_atom": 2.2, "centre_eV": -2.58, "lower_mark_eV": -8.3, "upper_mark_eV": -0.4}, "La 4f": {"electrons_per_atom": 0.2, "centre_eV": -1.75, "lower_mark_eV": -5.5, "upper_mark_eV": -0.2}, "Ni 3d": {"electrons_per_atom": 8.9, "centre_eV": -2.1, "lower_mark_eV": -3.3, "upper_mark_eV": -1.0}, "Pd 4d": {"electrons_per_atom": 9.2, "centre_eV": -3.9, "lower_mark_eV": -5.4, "upper_mark_eV": -2.2}, "Ge 4s": {"electrons_per_atom": 1.4, "centre_eV": -8.74, "lower_mark_eV": -10.6, "upper_mark_eV": -3.8}, "Ge 4p": {"electrons_per_atom": 2.8, "centre_eV": -3.01, "lower_mark_eV": -6.6, "upper_mark_eV": -0.8}}, "states_at_the_fermi_level_per_eV_per_atom": 0.42, "mean_states_per_eV_per_atom_in_ranges_from_the_fermi_level": {"−1.5 to 0 eV": 0.61, "−0.3 to 0 eV": 0.47, "0 to 0.3 eV": 0.39, "0 to 1.5 eV": 0.37}, "shares_at_the_fermi_level_percent": {"Ge 4p": 34, "La 5d": 28, "Ni 3d": 15, "Pd 4d": 7, "Ge 4s": 6, "La 4f": 5, "the rest": 5}, "states_at_the_fermi_level_per_eV_per_atom_of_its_element": {"La 5d": 0.47, "La 4f": 0.09, "Ni 3d": 0.5, "Pd 4d": 0.24, "Ge 4s": 0.054, "Ge 4p": 0.29}}, "ground_state": {"method": "r²SCAN", "program": "our DFT code", "energy_above_hull_meV_per_atom": 2, "magnetic_order": "none"}, "notes_on_the_results": {"notes": ["Within 1.5 eV of the Fermi level the density of states, per eV and atom and averaged over about 0.1 eV, is highest (0.82) at the lower end of that range. Within 1.5 eV of the Fermi level it is lowest (0.28) at +0.75 eV."]}, "run_times": {"this_property": ["Our DFT code, r²SCAN single point with density of states (8 atoms, 648 k-points, 3,840-point k-mesh for the density of states): 2.1 min on 16 vCPUs (AMD EPYC)."]}}